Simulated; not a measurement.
{"material": "amorphous Be₂La₂O₅ on GaN", "family": "amorphous insulators on GaN and silicon carbide", "design": {"channel": "GaN", "host": "Be", "guest": "La", "share": 0.5, "nitrogen": 0}, "what": "one cell of amorphous Be₂La₂O₅", "formula": "Be24La24O60", "method": "Quenched from the melt with the learned potential PET-MAD, which also gave the vibrations, and relaxed with its cell in r²SCAN (our DFT code). The gap with vibrations is from one snapshot, so its difference from the gap at rest is noisy. A gap is at Γ. It passes over one filled level for every 20 anions, and up to as many empty ones that are spread over fewer than ten atoms. The optical permittivity is from r²SCAN in VASP.", "check_against_measurements": {"summary": "Barriers for holes were compared with 18 photoemission values from three groups, mostly of simple oxides on GaN. A change of insulator within one group's values was 0.63 eV off, against 1.03 eV for predicting no change, but among the metal oxides alone it was hardly better than predicting no change. Barriers for electrons failed the same check (1.6 eV off, no better than no change), and oxynitrides, the interface's own dipole and the other properties are unchecked.", "properties": {"barrier for holes": {"bar": "missed, with an error in a change of 0.63 eV, where 0.5 was allowed and predicting no change gives 1.03", "least_change_taken_as_resolved": "0.65 eV"}}, "failed": {"barrier for electrons": "an error in a change of 1.63 eV, against a bar of 0.50 and 1.60 for predicting no change"}}, "known_limit": "Against 12 measured cases on GaN and SiC, ten of this method's conduction edges were within about 0.8 eV, as often high as low. MgO's was about 3 eV too low, and that of an oxide of Al and Ti 1.5 eV too high. So a change in the barrier for electrons between insulators was no better than predicting none.", "caveats": ["By our own rule, a cell is partly crystallised if its cations' strongest Bragg peak is over half a perfect crystal's. Glassy ones have 0.15 to 0.4 of it, and some lie between.", "The hybrid's gaps of these glasses can miss those of real films by about 2 eV either way. Silica's is 9.9 eV against a measured 8.9 (Afanas'ev and Stesmans, 2000), and MgO's barriers on GaN are 2.3 eV for holes and 0.1 for electrons, against a measured 1.2 and 2.8 (Supardan and colleagues, 2019)."], "quench_ps": 14.7, "partly_crystallised": false, "density_g_cm3": 5.318, "optical_permittivity_zz": 3.78, "gap_ev": {"r2scan": 4.453, "hse06": 5.035, "dielectric_dependent_pbe0": 5.916, "dielectric_dependent_pbe0_with_vibrations": 6.059}, "cations": {"Be": {"anions_around": 3.5, "median_bond_angstrom": 1.613}, "La": {"anions_around": 7.333, "median_bond_angstrom": 2.505}}, "largest_force_left_ev_angstrom": 0.039, "structure_from_learned_potential": {"lattice_angstrom": [[11.191, 0.0, 0.0], [0.0, 11.191, 0.0], [0.0, 0.0, 11.191]], "sites_fractional": [["La", 0.7949, 0.6584, 0.275], ["Be", 0.5318, 0.6927, 0.2485], ["La", 0.0526, 0.8153, 0.4175], ["O", 0.4515, 0.8983, 0.9541], ["Be", 0.003, 0.0697, 0.284], ["O", 0.0301, 0.734, 0.9079], ["Be", 0.5894, 0.4703, 0.1209], ["La", 0.4599, 0.672, 0.9809], ["O", 0.4383, 0.0168, 0.3249], ["O", 0.0142, 0.5033, 0.9154], ["O", 0.1257, 0.4809, 0.128], ["La", 0.2715, 0.1389, 0.7237], ["O", 0.6535, 0.7249, 0.8876], ["O", 0.8171, 0.4838, 0.3981], ["O", 0.2584, 0.0622, 0.9272], ["O", 0.4541, 0.0141, 0.7475], ["La", 0.8635, 0.822, 0.679], ["La", 0.6596, 0.8806, 0.0491], ["Be", 0.4133, 0.4039, 0.1875], ["La", 0.7944, 0.3024, 0.298], ["Be", 0.4542, 0.5351, 0.4557], ["Be", 0.3228, 0.1686, 0.984], ["O", 0.8078, 0.2189, 0.1064], ["O", 0.3321, 0.5121, 0.5248], ["La", 0.4507, 0.2187, 0.3698], ["O", 0.3872, 0.4956, 0.0861], ["O", 0.8206, 0.7556, 0.09], ["Be", 0.5808, 0.8078, 0.6176], ["Be", 0.7499, 0.2876, 0.7835], ["O", 0.6335, 0.4414, 0.9938], ["O", 0.8291, 0.2071, 0.8773], ["O", 0.6303, 0.0496, 0.896], ["O", 0.9373, 0.6544, 0.5109], ["O", 0.4357, 0.2125, 0.5869], ["O", 0.0872, 0.2129, 0.6423], ["La", 0.9349, 0.0942, 0.5657], ["O", 0.4269, 0.7474, 0.1606], ["Be", 0.3934, 0.8931, 0.7295], ["O", 0.902, 0.4924, 0.1436], ["Be", 0.1813, 0.9006, 0.631], ["La", 0.1484, 0.2571, 0.2072], ["O", 0.6584, 0.0573, 0.1535], ["O", 0.345, 0.1804, 0.1191], ["La", 0.4442, 0.3874, 0.684], ["O", 0.9717, 0.4492, 0.5785], ["La", 0.9814, 0.3496, 0.7674], ["Be", 0.8914, 0.2391, 0.0004], ["O", 0.6317, 0.7944, 0.2782], ["O", 0.8376, 0.9998, 0.9949], ["O", 0.4532, 0.7859, 0.6696], ["O", 0.9743, 0.2138, 0.3211], ["Be", 0.0165, 0.6209, 0.8239], ["La", 0.621, 0.11, 0.646], ["O", 0.3706, 0.2654, 0.8992], ["O", 0.2585, 0.8859, 0.764], ["O", 0.059, 0.4886, 0.3557], ["O", 0.0438, 0.923, 0.641], ["O", 0.2548, 0.0072, 0.5544], ["O", 0.2638, 0.637, 0.9011], ["O", 0.8016, 0.0141, 0.7353], ["La", 0.3157, 0.9595, 0.155], ["Be", 0.0057, 0.4422, 0.0505], ["La", 0.267, 0.6139, 0.2484], ["O", 0.3242, 0.3916, 0.2893], ["Be", 0.8046, 0.0747, 0.1239], ["Be", 0.1882, 0.0766, 0.4529], ["Be", 0.5099, 0.9893, 0.8699], ["O", 0.4549, 0.6399, 0.3645], ["O", 0.5473, 0.3563, 0.1962], ["O", 0.8811, 0.0079, 0.2304], ["O", 0.6712, 0.7085, 0.6455], ["O", 0.5904, 0.9203, 0.5419], ["O", 0.2067, 0.845, 0.0025], ["Be", 0.624, 0.6639, 0.7683], ["La", 0.8126, 0.5888, 0.9609], ["Be", 0.9521, 0.5179, 0.4476], ["La", 0.2822, 0.6471, 0.681], ["O", 0.7775, 0.4272, 0.8122], ["O", 0.0944, 0.6036, 0.7069], ["O", 0.6664, 0.1752, 0.4243], ["La", 0.1686, 0.3759, 0.5027], ["O", 0.6146, 0.5954, 0.1684], ["O", 0.6056, 0.293, 0.8017], ["O", 0.2403, 0.8218, 0.3019], ["O", 0.7933, 0.2639, 0.6491], ["O", 0.5643, 0.5373, 0.7812], ["Be", 0.7872, 0.0625, 0.8713], ["Be", 0.1654, 0.7339, 0.9324], ["Be", 0.2594, 0.927, 0.9008], ["La", 0.2363, 0.4321, 0.9452], ["O", 0.1087, 0.05, 0.179], ["O", 0.8872, 0.6197, 0.7465], ["O", 0.0675, 0.0253, 0.4084], ["O", 0.0164, 0.3004, 0.011], ["O", 0.0189, 0.6882, 0.2375], ["O", 0.2336, 0.1975, 0.4043], ["Be", 0.9798, 0.588, 0.6312], ["Be", 0.0227, 0.5415, 0.2208], ["O", 0.8524, 0.9082, 0.4825], ["O", 0.5552, 0.4573, 0.5097], ["Be", 0.6386, 0.4299, 0.8537], ["La", 0.5905, 0.2228, 0.0184], ["La", 0.6945, 0.9751, 0.357], ["La", 0.9947, 0.8775, 0.0787], ["La", 0.74, 0.4919, 0.5965], ["La", 0.3918, 0.8575, 0.4447], ["O", 0.2142, 0.782, 0.5495], ["O", 0.2364, 0.3894, 0.7314]]}, "structure_after_r2scan": {"lattice_angstrom": [[11.227, 0.357, 0.02], [0.357, 11.315, -0.011], [0.02, -0.011, 11.097]], "sites_fractional": [["La", 0.8031, 0.6517, 0.2738], ["Be", 0.5358, 0.6892, 0.2506], ["La", 0.0524, 0.8155, 0.4208], ["O", 0.4594, 0.9044, 0.963], ["Be", 0.9938, 0.0648, 0.2848], ["O", 0.0315, 0.7349, 0.898], ["Be", 0.591, 0.4714, 0.1201], ["La", 0.463, 0.6758, 0.9836], ["O", 0.4304, 0.0072, 0.3171], ["O", 0.0281, 0.5028, 0.9095], ["O", 0.1312, 0.4638, 0.1233], ["La", 0.2766, 0.1461, 0.7213], ["O", 0.651, 0.7254, 0.8899], ["O", 0.8194, 0.4763, 0.3969], ["O", 0.254, 0.0695, 0.9287], ["O", 0.4551, 0.0123, 0.7487], ["La", 0.8695, 0.8233, 0.6821], ["La", 0.6565, 0.8864, 0.0536], ["Be", 0.4219, 0.4111, 0.1994], ["La", 0.7669, 0.2956, 0.3117], ["Be", 0.4564, 0.5322, 0.4525], ["Be", 0.3195, 0.1678, 0.9937], ["O", 0.807, 0.2163, 0.1141], ["O", 0.3356, 0.5185, 0.5275], ["La", 0.4384, 0.2046, 0.3582], ["O", 0.3929, 0.5014, 0.0955], ["O", 0.8218, 0.7547, 0.0894], ["Be", 0.5823, 0.8108, 0.6206], ["Be", 0.7528, 0.2884, 0.7776], ["O", 0.6318, 0.4477, 0.9893], ["O", 0.8185, 0.2055, 0.8816], ["O", 0.6267, 0.0521, 0.895], ["O", 0.9349, 0.6478, 0.5013], ["O", 0.4291, 0.2176, 0.5825], ["O", 0.0862, 0.2089, 0.6442], ["La", 0.9352, 0.0984, 0.5637], ["O", 0.4299, 0.7504, 0.1637], ["Be", 0.3948, 0.8959, 0.7336], ["O", 0.9113, 0.5027, 0.1357], ["Be", 0.1844, 0.9086, 0.6274], ["La", 0.1218, 0.2541, 0.2108], ["O", 0.6562, 0.0639, 0.1593], ["O", 0.3213, 0.1799, 0.1319], ["La", 0.4509, 0.3924, 0.676], ["O", 0.9778, 0.4473, 0.5786], ["La", 0.9855, 0.3454, 0.7712], ["Be", 0.8832, 0.2391, 0.003], ["O", 0.6312, 0.7874, 0.286], ["O", 0.8337, 0.9992, 0.9975], ["O", 0.4601, 0.7848, 0.6801], ["O", 0.9497, 0.2017, 0.3318], ["Be", 0.0233, 0.6184, 0.8174], ["La", 0.6189, 0.1071, 0.6471], ["O", 0.3828, 0.2572, 0.9158], ["O", 0.2588, 0.8945, 0.7623], ["O", 0.0594, 0.4739, 0.3504], ["O", 0.0449, 0.9202, 0.6383], ["O", 0.2557, 0.0106, 0.5539], ["O", 0.268, 0.6399, 0.9017], ["O", 0.8006, 0.0137, 0.7377], ["La", 0.3027, 0.9599, 0.1517], ["Be", 0.0109, 0.4409, 0.0422], ["La", 0.2675, 0.6173, 0.2497], ["O", 0.3383, 0.3995, 0.3055], ["Be", 0.8002, 0.0738, 0.1291], ["Be", 0.1853, 0.0772, 0.4515], ["Be", 0.5087, 0.9929, 0.8737], ["O", 0.4555, 0.6397, 0.3655], ["O", 0.5546, 0.3557, 0.1954], ["O", 0.8781, 0.9966, 0.2344], ["O", 0.6776, 0.7124, 0.6476], ["O", 0.587, 0.9208, 0.5438], ["O", 0.1982, 0.8521, 0.9931], ["Be", 0.6168, 0.6721, 0.7667], ["La", 0.8133, 0.5893, 0.9569], ["Be", 0.9524, 0.506, 0.4438], ["La", 0.2854, 0.6574, 0.6814], ["O", 0.7794, 0.4275, 0.8083], ["O", 0.1001, 0.6061, 0.6941], ["O", 0.6543, 0.162, 0.4323], ["La", 0.1789, 0.3806, 0.5068], ["O", 0.6208, 0.5912, 0.1718], ["O", 0.6089, 0.3025, 0.7946], ["O", 0.2361, 0.8217, 0.2985], ["O", 0.8005, 0.2618, 0.6455], ["O", 0.5639, 0.5457, 0.7764], ["Be", 0.7841, 0.0624, 0.8735], ["Be", 0.1648, 0.7385, 0.9264], ["Be", 0.24, 0.9393, 0.8956], ["La", 0.2496, 0.4348, 0.9475], ["O", 0.0937, 0.0523, 0.1742], ["O", 0.8929, 0.6166, 0.7448], ["O", 0.0707, 0.0212, 0.4054], ["O", 0.0026, 0.302, 0.0055], ["O", 0.0379, 0.6794, 0.2359], ["O", 0.223, 0.1982, 0.4014], ["Be", 0.9829, 0.5846, 0.6251], ["Be", 0.0323, 0.5352, 0.2161], ["O", 0.8541, 0.9084, 0.486], ["O", 0.5631, 0.4579, 0.509], ["Be", 0.6394, 0.4377, 0.8489], ["La", 0.5951, 0.2294, 0.0097], ["La", 0.695, 0.9662, 0.3594], ["La", 0.9899, 0.8743, 0.0794], ["La", 0.7446, 0.5028, 0.598], ["La", 0.3966, 0.8516, 0.4376], ["O", 0.2224, 0.7892, 0.5454], ["O", 0.2418, 0.3775, 0.7327]]}, "run_times": ["r²SCAN and HSE06 on the channel's crystal in our DFT code (4 atoms): 11 s on 16 vCPUs (Intel Xeon).", "melt, quench and vibrations of the glass with PET-MAD, 6 runs (108 atoms): 2,300 to 4,019 s each on 4 vCPUs (AMD EPYC).", "r²SCAN relaxation of the glass in our DFT code, 6 runs (108 atoms): 173 to 615 s each on 16 vCPUs (AMD EPYC, Intel Xeon).", "levels of the glass in our DFT code, once with HSE06 and twice with dielectric-dependent PBE0, 6 runs (108 atoms): 226 to 389 s each on 16 vCPUs (AMD EPYC, Intel Xeon).", "melt and quench of the insulator on the channel with PET-MAD, 10 runs (294 atoms): 801 to 4,355 s each on 16 vCPUs (AMD EPYC, Intel Xeon).", "r²SCAN relaxation of the stack in our DFT code, 10 runs (384 atoms): 479 to 1,226 s each on 16 vCPUs (AMD EPYC, Intel Xeon)."]}